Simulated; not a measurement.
{"formula": "Mg(HSeO3)2", "space_group": "P2_1/c", "property": "orbital make-up of the electronic states", "method": {"name": "r²SCAN, with Löwdin's projections of the states", "program": "our DFT code", "known_error": "In our tests on 61 crystals, our DFT code and VASP agreed within 0.05 eV on a centre and 1 point on a share nine times in ten, but another choice of orbitals often changes a share by 10 to 60% of itself, and typically moves a centre by 0.1 eV, or by 0.3 for an early metal's d and 0.7 for a metal's p."}, "notes": ["Our DFT code projects the states on free atoms' orbitals, made orthogonal by Löwdin's method, and our own script averages over energy, so counts and shares are approximate.", "A shell's centre is the mean energy of the middle 80% of its filled states, over all its element's atoms, and its marks are the means around their 10% and 90% points. Its count includes its share of the bonds, so a formally empty shell has one too.", "Energies are from the valence-band top, and states are counted down to −12 eV. A shell may have gaps between its marks, so its centre is a mean and needn't be a level. Weight in a distant band can pull a mark far out, and the centre too.", "The shares of the highest filled and the lowest empty state are means over any states that are degenerate with them. Those within 0.3 eV can differ, since a flatter band nearby can outweigh that state.", "The rest of the states lies in shells that aren't named, such as most elements' outer s, or in no orbital, as between the atoms. Most metals' empty p shells aren't projected on, so their neighbours' counts and shares take in part of that weight.", "These states are calculated without spin–orbit coupling, which would split Se 4p.", "The remaining notes are on the crystal's structure and ground state.", "The gap in r²SCAN is typically 20 to 30% too narrow, by our tests."], "caution": "Some of these results are doubtful; see the notes after them.", "values": {"filled_shells": {"H 1s": {"electrons_per_atom": 0.4, "centre_eV": -6.54, "lower_mark_eV": -11.0, "upper_mark_eV": -2.4}, "Se 4p": {"electrons_per_atom": 2.1, "centre_eV": -4.5, "lower_mark_eV": -7.1, "upper_mark_eV": -1.0}, "O 2p": {"electrons_per_atom": 5.0, "centre_eV": -2.66, "lower_mark_eV": -6.6, "upper_mark_eV": -0.5}}, "shares_within_0.3_eV_of_the_valence_band_top_percent": {"O 2p": 77, "Se 4p": 12, "the rest": 11}, "shares_within_0.3_eV_of_the_conduction_band_bottom_percent": {"Se 4p": 56, "O 2p": 23, "H 1s": 2, "the rest": 18}, "shares_of_the_highest_filled_state_percent": {"O 2p": 76, "Se 4p": 12, "the rest": 12}, "shares_of_the_lowest_empty_state_percent": {"Se 4p": 56, "O 2p": 21, "H 1s": 3, "the rest": 19}}, "structure": {"cell": {"a": 5.575, "b": 5.259, "c": 10.552, "beta": 120.9}, "sites": [["Mg", "2a", 0, 0, 0], ["H", "4e", 0.2968, 0.0394, 0.5273], ["Se", "4e", 0.3226, 0.6824, 0.3348], ["O", "4e", 0.1745, 0.5753, 0.7202], ["O", "4e", 0.2572, 0.7527, 0.9714], ["O", "4e", 0.3141, 0.2165, 0.5677]], "relaxed_in": "r²SCAN", "starting_structure": "a calculated one from the Materials Project"}, "ground_state": {"method": "r²SCAN", "program": "our DFT code", "energy_above_hull_meV_per_atom": 0, "magnetic_order": "none"}, "notes_on_the_results": {"notes": ["What a shell has below the lowest energy that is counted, as in the 2s bands of N, O and F, is left out, so its count can be short. That limit may run through a band here, so the marks and centres of H 1s may depend on it."]}, "run_times": {"this_property": ["Our DFT code, r²SCAN single point with density of states (22 atoms, 75 k-points, 660-point k-mesh for the density of states): 29 s on 16 vCPUs (AMD EPYC)."]}}